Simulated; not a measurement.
{"formula": "Rb8Au5Cl", "space_group": "I-4", "property": "relaxed structure and formation energy", "method": {"name": "r²SCAN", "program": "our DFT code", "known_error": "On alloys and other crystals with few anions or none in our tests, it missed measured formation enthalpies by 0.05 eV per atom and volumes by 1.5% on average. Its competing phases and elements may have used any of our builds. Put on one zero, their energies agreed within 0.13 meV per atom in nine of ten, but about one magnetic run in fifty ended in another state."}, "notes": ["A learned potential took the relaxation's first steps, and DFT finished it. No distortion of lower symmetry was looked for, except any that an order of spins or orbitals brings, so the crystal may be unstable against one.", "The values with spin–orbit coupling rest on a further run, with no atom moved. All the others leave it out. In our tests on six compounds, our DFT code and VASP differed by 0.01 eV per atom on average in the coupling's effect on the formation energy.", "The hull is built from a list of measured and predicted phases of these elements, in the same method. Most of those were relaxed by a learned potential and then loosely by DFT, which in a few left the potential's cell as it was.", "In our tests the cohesive energies of 22 transition metals missed by 0.4 eV per atom on average, and a compound carries its elements' errors in proportion.", "The states at the Fermi level are averaged over about 0.1 eV.", "A label such as Rb1 counts that element's sites, in the structure's order.", "The formation energy is relative to bcc Rb, fcc Au and Cl₂ molecules.", "Our list of phases has no other structure of this formula, so none was compared."], "values": {"formation_energy_eV_per_atom": -0.518, "energy_above_hull_meV_per_atom": 41, "cohesive_energy_eV_per_atom": 2.26, "band_gap_eV": 0.0, "states_at_fermi_level_per_eV_per_atom": 0.7, "unenhanced_sommerfeld_coefficient_mJ_per_K2_per_mol_of_atoms": 1.65, "density_g_per_cm3": 5.21, "volume_Å3_per_atom": 38.82, "magnetic_order": "none", "formation_energy_with_spin_orbit_eV_per_atom": -0.481, "band_gap_with_spin_orbit_eV": 0.0, "states_at_fermi_level_with_spin_orbit_per_eV_per_atom": 0.7, "dimensions_of_bonding": 3, "is_polar": false, "nearest_neighbours_Å": {"Rb–Cl": 3.39, "Rb–Au": 3.46}, "neighbours": {"Rb1": "1 Cl at 3.39 Å, 5 Au at 3.46 to 3.73 Å and 3 Rb (1 at 3.87, 1 at 3.96 and 1 at 4.02 Å)", "Rb2": "5 Au at 3.46 to 3.65 Å, 1 Cl at 3.64 Å and 3 Rb (1 at 3.87, 1 at 3.89 and 1 at 3.96 Å)", "Au1": "8 Rb (4 at 3.48 and 4 at 3.66 Å)", "Au2": "8 Rb at 3.46 to 3.73 Å", "Cl": "8 Rb (4 at 3.39 and 4 at 3.64 Å)"}, "lowest_mixture_of_other_formulas": [{"formula": "Rb5Au4", "space_group": "P2_1/c", "share_of_atoms": 0.514, "formation_energy_eV_per_atom": -0.299, "structure_is_by_analogy": true}, {"formula": "Rb5Au3", "space_group": "P4/ncc", "share_of_atoms": 0.343, "formation_energy_eV_per_atom": -0.255, "structure_is_from": "Alexandria"}, {"formula": "RbCl", "space_group": "Fm-3m", "share_of_atoms": 0.143, "formation_energy_eV_per_atom": -2.225, "structure_is_from": "the Materials Project"}], "energy_above_that_mixture_meV_per_atom": 41}, "structure": {"cell": {"a": 10.283, "c": 10.28}, "sites": [["Rb", "8g", 0.0723, 0.1816, 0.2979], ["Rb", "8g", 0.0746, 0.3264, 0.9505], ["Au", "2a", 0, 0, 0], ["Au", "8g", 0.125, 0.2497, 0.6238], ["Cl", "2c", 0, 0.5, 0.25]], "relaxed_in": "r²SCAN", "before_relaxation": {"source": "a calculated one from the Alexandria database", "space_group": "I-4", "cell": {"a": 10.479, "c": 10.531}, "sites": [["Rb", "8g", 0.0698, 0.1848, 0.2998], ["Rb", "8g", 0.0731, 0.3234, 0.9465], ["Au", "2a", 0, 0, 0], ["Au", "8g", 0.1255, 0.2498, 0.6232], ["Cl", "2c", 0, 0.5, 0.25]]}}, "notes_on_the_results": {"notes": ["The relaxed crystal is itself among the listed phases, one from Alexandria.", "No lower state came from starting with parallel spins.", "Its Fermi level lies about 0.2 eV above a gap of about 2.9 eV, with 2 electrons between them for every 14 atoms."]}, "run_times": {"relaxation_and_ground_state": ["The learned potential PET-MAD, first guess at the structure, which DFT may not use (14 atoms): 9 s on 4 vCPUs (AMD EPYC).", "Our DFT code, r²SCAN single point, 2 runs (14 atoms): 10 s (4×4×4 k-mesh, light settings) and 17 s (3×3×3 k-mesh, spin-polarised) on 4 vCPUs (AMD EPYC).", "Our DFT code, r²SCAN single point, 2 runs (14 atoms, 4×4×4 k-mesh, spin-polarised, light settings): 15 to 26 s each on 16 vCPUs (Intel Xeon).", "Our DFT code, r²SCAN relaxation, 2 runs (14 atoms): 18 s (192 k-points, 2 steps) and 24 s (72 k-points, 6 steps) on 16 vCPUs.", "Our DFT code, r²SCAN single point with band energies (14 atoms, 96 k-points, bands at 89 k-points): 17 s on 16 vCPUs (AMD EPYC).", "Our DFT code, r²SCAN single point with density of states (14 atoms, 32 k-points, 256-point k-mesh for the density of states): 14 s on 16 vCPUs (Intel Xeon).", "Our DFT code, r²SCAN+SOC single point with density of states (14 atoms, 32 k-points, 256-point k-mesh for the density of states): 71 s on 16 vCPUs (Intel Xeon).", "Together these used 52 vCPU-minutes."]}}